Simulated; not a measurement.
{"formula": "La2Au3ZnGa4", "space_group": "P-4m2", "property": "relaxed structure and formation energy", "method": {"name": "r²SCAN", "program": "our DFT code", "known_error": "On alloys and other crystals with few anions or none in our tests, it missed measured formation enthalpies by 0.05 eV per atom and volumes by 1.5% on average. Its competing phases and elements may have used any of our builds. Put on one zero, their energies agreed within 0.13 meV per atom in nine of ten, but about one magnetic run in fifty ended in another state."}, "notes": ["A learned potential took the relaxation's first steps, and DFT finished it. No distortion of lower symmetry was looked for, except any that an order of spins or orbitals brings, so the crystal may be unstable against one.", "The values with spin–orbit coupling rest on a further run, with no atom moved. All the others leave it out. In our tests on six compounds, our DFT code and VASP differed by 0.01 eV per atom on average in the coupling's effect on the formation energy.", "The hull is built from a list of measured and predicted phases of these elements, in the same method. Most of those were relaxed by a learned potential and then loosely by DFT, which in a few left the potential's cell as it was.", "In our tests the cohesive energies of 22 transition metals missed by 0.4 eV per atom on average, and a compound carries its elements' errors in proportion.", "The states at the Fermi level are averaged over about 0.1 eV.", "A label such as Au1 counts that element's sites, in the structure's order.", "The formation energy is relative to double hcp La, fcc Au, hcp Zn and α-Ga.", "Our list of phases has no other structure of this formula, so none was compared."], "structure": {"cell": {"a": 4.4, "c": 10.611}, "sites": [["La", "2g", 0, 0.5, 0.248], ["Au", "1a", 0, 0, 0], ["Au", "2g", 0, 0.5, 0.6303], ["Zn", "1b", 0.5, 0.5, 0], ["Ga", "1c", 0.5, 0.5, 0.5], ["Ga", "1d", 0, 0, 0.5], ["Ga", "2g", 0, 0.5, 0.8691]], "relaxed_in": "r²SCAN", "before_relaxation": {"source": "a calculated one from the Alexandria database", "space_group": "P-4m2", "cell": {"a": 4.452, "c": 10.635}, "sites": [["La", "2g", 0, 0.5, 0.2462], ["Au", "1a", 0, 0, 0], ["Au", "2g", 0, 0.5, 0.6309], ["Zn", "1b", 0.5, 0.5, 0], ["Ga", "1c", 0.5, 0.5, 0.5], ["Ga", "1d", 0, 0, 0.5], ["Ga", "2g", 0, 0.5, 0.8693]]}}, "values": {"formation_energy_eV_per_atom": -0.728, "energy_above_hull_meV_per_atom": 0, "cohesive_energy_eV_per_atom": 3.82, "band_gap_eV": 0.0, "states_at_fermi_level_per_eV_per_atom": 0.41, "unenhanced_sommerfeld_coefficient_mJ_per_K2_per_mol_of_atoms": 0.96, "density_g_per_cm3": 9.81, "volume_Å3_per_atom": 20.54, "magnetic_order": "none", "formation_energy_with_spin_orbit_eV_per_atom": -0.752, "band_gap_with_spin_orbit_eV": 0.0, "states_at_fermi_level_with_spin_orbit_per_eV_per_atom": 0.4, "dimensions_of_bonding": 3, "is_polar": false, "nearest_neighbours_Å": {"Au–Ga": 2.53, "Zn–Ga": 2.6, "La–Ga": 3.35}, "neighbours": {"La": "8 Ga (4 at 3.35 and 4 at 3.46 Å), 6 Au (4 at 3.37 and 2 at 3.43 Å) and 2 Zn at 3.43 Å", "Au1": "4 Ga at 2.60 Å, 4 Zn at 3.11 Å and 4 La at 3.43 Å [distorted cuboctahedron]", "Au2": "5 Ga (1 at 2.53 and 4 at 2.60 Å) and 4 La at 3.37 Å", "Zn": "4 Ga at 2.60 Å, 4 Au at 3.11 Å and 4 La at 3.43 Å [distorted cuboctahedron]", "Ga1 and Ga2": "4 Au at 2.60 Å, 4 Ga at 3.11 Å and 4 La at 3.46 Å [distorted cuboctahedron]", "Ga3": "3 Au (1 at 2.53 and 2 at 2.60 Å), 2 Zn at 2.60 Å and 4 La at 3.35 Å"}, "lowest_mixture_of_other_formulas": [{"formula": "La2Au3Ga5", "space_group": "Ibam", "share_of_atoms": 0.728, "formation_energy_eV_per_atom": -0.757, "structure_is_from": "Alexandria"}, {"formula": "LaAu2Zn9", "space_group": "I4_1/amd", "share_of_atoms": 0.116, "formation_energy_eV_per_atom": -0.356, "structure_is_from": "Alexandria"}, {"formula": "LaAuGa", "space_group": "Imm2", "share_of_atoms": 0.108, "formation_energy_eV_per_atom": -0.905, "structure_is_from": "Alexandria"}, {"formula": "La2Au6Zn3", "space_group": "R-3c", "share_of_atoms": 0.048, "formation_energy_eV_per_atom": -0.661, "structure_is_by_analogy": true}], "energy_above_that_mixture_meV_per_atom": -7}, "notes_on_the_results": {"notes": ["The relaxed crystal is itself among the listed phases, one from Alexandria.", "No lower state came from starting with parallel or opposed spins."]}, "run_times": {"relaxation_and_ground_state": ["The learned potential PET-MAD, first guess at the structure, which DFT may not use (10 atoms): 9 s on 4 vCPUs (AMD EPYC).", "Our DFT code, r²SCAN single point, 8 runs (10 atoms): from 14 s (196 k-points, light settings) to 34 s (192 k-points, spin-polarised, light settings) on 4 vCPUs (AMD EPYC), summing to 2.8 min.", "Our DFT code, r²SCAN single point, 4 runs (20 atoms, spin-polarised, light settings): from 19 s (98 k-points) to 32 s (96 k-points) on 16 vCPUs (AMD EPYC), summing to 97 s.", "Our DFT code, r²SCAN relaxation (10 atoms, 196 k-points, 5 steps): 11 s on 16 vCPUs (AMD EPYC).", "Our DFT code, r²SCAN single point with band energies (10 atoms, 256 k-points, bands at 121 k-points): 19 s on 16 vCPUs (AMD EPYC).", "Our DFT code, r²SCAN single point with density of states (10 atoms, 147 k-points, 1,176-point k-mesh for the density of states): 14 s on 16 vCPUs (AMD EPYC).", "Our DFT code, r²SCAN+SOC single point with density of states (10 atoms, 147 k-points, 1,176-point k-mesh for the density of states): 48 s on 16 vCPUs (AMD EPYC).", "Together these used 62 vCPU-minutes."]}}